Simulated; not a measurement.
{"formula": "Ba3Sr3As2P4", "space_group": "P-62m", "property": "refractive index and optical absorption", "method": {"name": "r²SCAN+rVV10 by independent particles, moved to HSE06's gap, without excitons, local fields, phonons or spin–orbit coupling", "program": "dft", "known_error": "In our tests on 54 crystals with direct gaps over 1.2 eV, it missed the refractive index measured below the gap by 3% on average, while Abbe numbers were about a quarter too high, and absorption near the edge was often only half the measured."}, "notes": ["Local fields, which are strong in a molecule or a molecular ion, would lower the index most along its bonds, and can halve the birefringence.", "The onsets share the error of HSE06's gap. In our tests on 150 semiconductors to which it gave 1 to 4 eV, HSE06 missed the measured gap by 0.3 eV on average, and was up to about 1 eV too narrow in ionic ones."], "caution": "Some of these results are doubtful; see the notes after them.", "structure": {"cell": {"a": 8.446, "c": 6.173}, "sites": [["Ba", "3f", 0.3123, 0, 0], ["Sr", "3g", 0.6407, 0, 0.5], ["As", "2e", 0, 0, 0.3035], ["P", "4h", "1/3", "2/3", 0.1918]], "relaxed_in": "r²SCAN+rVV10", "starting_structure": "a calculated one from the Open Quantum Materials Database"}, "values": {"refractive_index_at_long_wavelengths": 2.66, "electronic_permittivity": 7.12, "refractive_index_at_589_nm": 3.25, "refractive_index_at_589_nm_by_polarisation": {"across c": 2.99, "along c": 3.77}, "birefringence_at_long_wavelengths": 0.438, "birefringence_at_589_nm": 0.785, "abbe_number": null, "onset_of_direct_absorption_at_1_per_μm_eV": 1.78, "onset_above_band_gap_eV": 0.71, "onset_of_direct_absorption_at_10_per_μm_eV": 2.06, "direct_absorption_at_589_nm_per_μm": 13, "efficiency_of_an_ideal_solar_cell_0.5_μm_thick_by_direct_absorption_percent": 14.4}, "ground_state": {"method": "r²SCAN+rVV10", "program": "dft", "energy_above_hull_meV_per_atom": 81, "magnetic_order": "none"}, "notes_on_the_results": {"notes": ["Every transition is moved up by 0.46 eV, which makes the least direct gap 1.61 eV, as in HSE06. The band gap in HSE06 is 1.06 eV, and without phonons nothing is absorbed between the two.", "The transition across r²SCAN+rVV10's least direct gap, at A, is weak: its Kane energy 2|p|²/m is 0.11 eV, as a mean over polarisations (0.17 across c and 0.00 along c). That is summed over the 2 transitions within about 0.03 eV of the lowest. The first transition at that point whose mean Kane energy is 1 eV or more lies 1.71 eV higher.", "Some polarisation reaches 1 per μm at 1.73 eV, and at 1.84 eV all of them do, a spread of 0.11 eV. By axis, it is first reached at 1.84 eV across c and 1.73 eV along c.", "Up to 9 eV, the mean ε₂, smoothed by 0.1 eV, has peaks of 4.2 at 2.2 eV, 11 at 3.8 eV and 12 at 5.1 eV.", "Light of 589 nm lies above the direct gap, so the index there is the real part of a complex one, which we haven't tested and which can change fast with the wavelength. The mean index doesn't rise from 656 nm to 486, where it is 3.25 and 2.73, so it has no Abbe number.", "The mean indices, the absorption, its onsets and the efficiency are from n and k averaged over the three principal polarisations, whose permittivities are the eigenvalues of the complex tensor. The electronic permittivity is the mean of those eigenvalues in the static limit, and so needn't be the mean index squared. At 589 nm the three polarisations have indices of 2.99, 2.99 and 3.77, and coefficients 4πk/λ of 4.3, 4.3 and 32 per μm. Where the polarisations differ much, a real film or powder can be far from their mean, depending on its grains' size and orientation.", "Sunlight (AM1.5G) offers 45.0 mA/cm² above the band gap of 1.06 eV, of which a film 500 nm thick on a mirror, with no reflection at its front, absorbs 20.8 by direct transitions. With only the radiative loss of a perfect absorber with that gap, a film's efficiency would be 14.4%. With so indirect a gap a real film also absorbs with a phonon's help, as silicon does, and could be far more efficient.", "Spin–orbit coupling, which is left out, narrows the band gap by 0.05 eV, and may move the onsets by as much.", "The remaining notes are on the crystal's structure and ground state.", "At its size, the gap in r²SCAN+rVV10 is typically 20 to 40% too narrow, by our tests, and can be under half the real one."]}, "run_times": {"this_property": ["HSE06 single point with band energies (12 atoms, 80 k-points, bands at 5 k-points): 74 s on 16 vCPUs (Intel Xeon).", "r²SCAN+rVV10 single point with independent-particle optics (12 atoms, 150 k-points, 152 bands, k·p interpolation between the k-points): 7.9 min on 4 vCPUs (Intel Xeon).", "r²SCAN+rVV10 single point with independent-particle optics (12 atoms, 150 k-points, 1 k-point for the optics, 50 empty bands): 3.1 min on 4 vCPUs (Intel Xeon).", "Together these used 64 vCPU-minutes."]}}